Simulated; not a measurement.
{"formula": "Na2U3S8", "space_group": "C2/m", "property": "orbital make-up of the electronic states", "method": {"name": "r²SCAN+rVV10, with Löwdin's projections of the states", "program": "our DFT code", "known_error": "In our tests on 61 crystals, our DFT code and VASP agreed within 0.05 eV on a centre and 1 point on a share nine times in ten, but another choice of orbitals often changes a share by 10 to 60% of itself, and typically moves a centre by 0.1 eV, or by 0.3 for an early metal's d and 0.7 for a metal's p."}, "notes": ["Our DFT code projects the states on free atoms' orbitals, made orthogonal by Löwdin's method, and our own script averages over energy, so counts and shares are approximate.", "A shell's centre is the mean energy of the middle 80% of its filled states, over all its element's atoms, and its marks are the means around their 10% and 90% points. Its count includes its share of the bonds, so a formally empty shell has one too.", "Energies are from the valence-band top, and states are counted down to −12 eV, or −17 for U 6d and S 3p. A shell may have gaps between its marks, so its centre is a mean and needn't be a level. Weight in a distant band can pull a mark far out, and the centre too.", "In reality the 5f states of U are much changed by spin–orbit coupling and by correlation, which are left out, so their figures are only a rough guide.", "The shares of the highest filled and the lowest empty state are means over any states that are degenerate with them. Those within 0.3 eV can differ, since a flatter band nearby can outweigh that state.", "The rest of the states lies in shells that aren't named, such as most elements' outer s, or in no orbital, as between the atoms. Most metals' empty p shells aren't projected on, so their neighbours' counts and shares take in part of that weight.", "The d shell of U is wide enough to take in part of the neighbours' states, so its weight in the filled states can be too high.", "The remaining notes are on the crystal's structure and ground state.", "A partly filled 5f shell has several states in r²SCAN, and a calculation can end in one that is up to 0.1 eV per atom above the lowest, with another gap and another ranking of the magnetic orders.", "The ground state's moments on uranium are the spins alone, without the orbital moments that spin–orbit coupling brings. The real moments on uranium, and their order, may be quite different, or they may vanish.", "r²SCAN puts the filled 5f levels of uranium too high and the empty ones too low, so the real gap may be much wider than r²SCAN's.", "With spin–orbit coupling a gap in r²SCAN+rVV10 is usually too narrow, so it needn't be nearer the real one than the gap without.", "r²SCAN+rVV10 can choose the wrong magnetic order, or give one to a crystal that really has none."], "structure": {"cell": {"a": 13.481, "b": 8.045, "c": 6.85, "beta": 108.14}, "sites": [["Na", "4i", 0.2773, 0, 0.8606], ["U", "2a", 0, 0, 0], ["U", "4h", 0, 0.2591, 0.5], ["S", "4i", 0.1076, 0, 0.3991], ["S", "4i", 0.386, 0, 0.5614], ["S", "8j", 0.11, 0.2273, 0.8923]], "relaxed_in": "r²SCAN+rVV10", "starting_structure": "a calculated one from the Alexandria database"}, "values": {"filled_shells": {"U 6d": {"electrons_per_atom": 2.5, "centre_eV": null, "lower_mark_eV": null, "upper_mark_eV": -2.3}, "U 5f": {"electrons_per_atom": 2.8, "centre_eV": -1.43, "lower_mark_eV": -2.9, "upper_mark_eV": -0.4}, "S 3p": {"electrons_per_atom": 4.4, "centre_eV": -2.72, "lower_mark_eV": -4.0, "upper_mark_eV": -1.6}}, "shares_within_0.3_eV_of_the_valence_band_top_percent": {"U 5f": 90, "S 3p": 4, "U 6d": 3, "the rest": 3}, "shares_within_0.3_eV_of_the_conduction_band_bottom_percent": {"U 5f": 78, "S 3p": 11, "U 6d": 8, "the rest": 3}, "shares_of_the_highest_filled_state_percent": {"U 5f": 80, "U 6d": 8, "S 3p": 8, "the rest": 3}, "shares_of_the_lowest_empty_state_percent": {"U 5f": 76, "S 3p": 10, "U 6d": 10, "the rest": 4}, "other_spins_edge_below_the_valence_band_top_eV": 0.86, "other_spins_edge_above_the_conduction_band_bottom_eV": 0.28, "top_and_bottom_have_opposite_spins": false}, "ground_state": {"method": "r²SCAN+rVV10", "program": "our DFT code", "energy_above_hull_meV_per_atom": 83, "magnetic_order": "ferrimagnetic"}, "notes_on_the_results": {"notes": ["Part of U 6d lies far down, among the s bands, which pull its lower mark down to −12.6 eV, and can pull its centre too, which comes out at −4.87 eV, so neither is given as a value."]}, "run_times": {"this_property": ["Our DFT code, r²SCAN+rVV10 single point with density of states (13 atoms, 5×5×5 k-mesh, 576-point k-mesh for the density of states, spin-polarised): 2.4 min on 16 vCPUs (Intel Xeon)."]}}